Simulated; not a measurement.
{"formula": "NaCdInCl4", "space_group": "P2_1/m", "property": "relaxed structure and formation energy", "method": {"name": "r²SCAN+rVV10", "program": "dft"}, "notes": ["A learned potential took the relaxation's first steps, and DFT finished it. No distortion of lower symmetry was looked for, except any that an order of spins or orbitals brings, so the crystal may be unstable against one.", "The hull is built from a list of measured and predicted phases of these elements, in the same method. Most of those were relaxed by a learned potential and then loosely by DFT, which in a few left the potential's cell as it was.", "A label such as Cl1 counts that element's sites, in the structure's order.", "The formation energy is relative to bcc Na, hcp Cd, fcc In and Cl₂ molecules.", "Our list of phases has no other structure of this formula, so none was compared.", "The gap of a halide in r²SCAN+rVV10 is typically 25 to 35% too narrow, by our tests."], "structure": {"cell": {"a": 6.898, "b": 6.97, "c": 8.415, "beta": 107.31}, "sites": [["Na", "2e", 0.2074, 0.25, 0.0546], ["Cd", "2e", 0.7555, 0.25, 0.1743], ["In", "2e", 0.2355, 0.25, 0.5469], ["Cl", "2e", 0.5067, 0.25, 0.8963], ["Cl", "2e", 0.5534, 0.25, 0.3704], ["Cl", "4f", -0.0138, 0.4916, 0.7805]], "relaxed_in": "r²SCAN+rVV10", "before_relaxation": {"source": "a calculated one from the Alexandria database", "space_group": "P2_1/m", "cell": {"a": 7.255, "b": 7.426, "c": 8.454, "beta": 105.49}, "sites": [["Na", "2e", 0.1984, 0.25, 0.0525], ["Cd", "2e", 0.7334, 0.25, 0.1693], ["In", "2e", 0.231, 0.25, 0.5614], ["Cl", "2e", 0.5013, 0.25, 0.8924], ["Cl", "2e", 0.5124, 0.25, 0.3479], ["Cl", "4f", 0.0227, 0.5011, 0.7846]]}}, "values": {"formation_energy_eV_per_atom": -1.421, "energy_above_hull_meV_per_atom": 100, "cohesive_energy_eV_per_atom": 2.9, "band_gap_eV": 3.26, "gap_is_direct": false, "least_direct_gap_eV": 3.36, "density_g_per_cm3": 3.37, "volume_Å3_per_atom": 27.59, "magnetic_order": "none", "dimensions_of_bonding": 3, "is_polar": false, "nearest_neighbours_Å": {"Cd–Cl": 2.46, "Na–Cl": 2.77, "In–Cl": 2.98}, "neighbours": {"Na": "6 Cl at 2.77 to 3.00 Å [NaCl₆ trigonal prism]", "Cd": "4 Cl (2 at 2.46 and 2 at 2.48 Å) [CdCl₄ tetrahedron, angles 93 to 115°]", "In": "6 Cl at 2.98 to 3.42 Å [2 more Cl at 3.76 Å]", "Cl1": "1 Cd at 2.46 Å, 1 Na at 2.77 Å and 1 In at 2.98 Å", "Cl2": "1 Cd at 2.46 Å, 1 In at 2.99 Å and 1 Na at 3.00 Å", "Cl3": "1 Cd at 2.48 Å, 2 Na at 2.84 and 2.90 Å and 2 In at 3.27 and 3.42 Å"}, "shortest_distances_of_other_pairs_Å": {"Na–Cd": 3.55, "Cd–In": 3.82}, "lowest_mixture_of_other_formulas": [{"formula": "CdInCl3", "space_group": "Pnma", "share_of_atoms": 0.714, "formation_energy_eV_per_atom": -1.271, "structure_is_by_analogy": true}, {"formula": "NaCl", "space_group": "Fm-3m", "share_of_atoms": 0.286, "formation_energy_eV_per_atom": -2.147, "structure_is_from": "the Materials Project"}], "energy_above_that_mixture_meV_per_atom": 100}, "notes_on_the_results": {"notes": ["Through its 6 Cl, Na shares faces with 2 In, edges with 2 Na and 2 Cd, and corners with 2 Cd and 4 In. Through its 4 Cl, Cd shares edges with 2 Na and 1 In, and corners with 2 Na and 4 In. Through its 6 Cl, In shares faces with 2 Na, edges with 1 Cd and 2 In, and corners with 4 Na and 4 Cd.", "No moments survive from a start with parallel spins.", "The band gap is indirect, from a point near k = (0, 0.39, 0.5) to the zone-boundary point k = (0, 0, 0.5). The least direct gap lies at the zone-boundary point k = (0, 0, 0.5). Here k is in the reciprocal axes of the conventional cell."], "on_the_method": {"known_error": "On compounds with a large volume per atom in our tests, it missed measured formation enthalpies by 0.06 eV per atom and volumes by 1.7% on average. Its competing phases and elements may have used any of our builds. Put on one zero, their energies agreed within 0.13 meV per atom in nine of ten, but about one magnetic run in fifty ended in another state."}}, "run_times": {"relaxation_and_ground_state": ["The learned potential PET-MAD, first guess at the structure, which DFT may not use (14 atoms): 15 s on 4 vCPUs (AMD EPYC).", "r²SCAN+rVV10 single point (14 atoms, 24 k-points, spin-polarised): 29 s on 4 vCPUs (Intel Xeon).", "r²SCAN+rVV10 relaxation, 2 runs (14 atoms): 15 s (96 k-points, 2 steps) and 21 s (24 k-points, 10 steps) on 16 vCPUs (Intel Xeon).", "r²SCAN+rVV10 single point with band energies, 3 runs (14 atoms, 24 k-points): from 11 s (bands at 37 k-points) to 19 s (bands at 86 k-points) on 16 vCPUs (Intel Xeon), summing to 44 s.", "Together these used 24 vCPU-minutes."]}}